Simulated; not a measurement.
{"formula": "K5IBr4", "space_group": "I4/mmm", "property": "refractive index and optical absorption", "method": {"name": "r²SCAN+rVV10 by independent particles, moved to HSE06's gap, without excitons, local fields, phonons or spin–orbit coupling", "program": "dft", "known_error": "In our tests on 54 crystals with direct gaps over 1.2 eV, it missed the refractive index measured below the gap by 3% on average, while Abbe numbers were about a quarter too high, and absorption near the edge was often only half the measured."}, "notes": ["If p, d or f levels of I form a band edge, spin–orbit coupling mixes them, which can shrink the spread between polarisations.", "The onsets rest on HSE06's gap, which is too narrow in such halides, and leave out excitons, which lower a real edge and so take back part of that error. In our tests on five, that gap lay from 1.5 eV under the measured edge of absorption to 0.3 above it.", "The remaining notes are on the crystal's structure and ground state.", "The gap of a halide in r²SCAN+rVV10 is typically 25 to 35% too narrow, by our tests.", "With spin–orbit coupling a gap in r²SCAN+rVV10 is usually too narrow, so it needn't be nearer the real one than the gap without."], "caution": "Some of these results are doubtful; see the notes after them.", "values": {"refractive_index_at_long_wavelengths": 1.64, "electronic_permittivity": 2.68, "refractive_index_at_589_nm": 1.66, "birefringence_at_long_wavelengths": 0.001, "birefringence_at_589_nm": 0.001, "abbe_number": 35, "onset_of_direct_absorption_at_1_per_μm_eV": 5.39, "onset_above_band_gap_eV": 0.26, "onset_of_direct_absorption_at_10_per_μm_eV": 6.17, "direct_absorption_at_589_nm_per_μm": 0, "efficiency_of_an_ideal_solar_cell_0.5_μm_thick_by_direct_absorption_percent": 0.0}, "structure": {"cell": {"a": 4.706, "c": 33.161}, "sites": [["K", "2a", 0, 0, 0], ["K", "4e", 0, 0, 0.2003], ["K", "4e", 0, 0, 0.3961], ["I", "2b", 0, 0, 0.5], ["Br", "4e", 0, 0, 0.1014], ["Br", "4e", 0, 0, 0.2986]], "relaxed_in": "r²SCAN+rVV10", "starting_structure": "a calculated one from the Alexandria database"}, "ground_state": {"method": "r²SCAN+rVV10", "program": "dft", "energy_above_hull_meV_per_atom": 11, "magnetic_order": "none"}, "notes_on_the_results": {"notes": ["Every transition is moved up by 0.54 eV, which makes the least direct gap 5.13 eV, as in HSE06. That is also its band gap.", "The transition across r²SCAN+rVV10's least direct gap, at Γ, is allowed: its Kane energy 2|p|²/m is 1.40 eV, as a mean over polarisations (2.1 across c and 0.00 along c). That is summed over the 2 transitions within about 0.03 eV of the lowest.", "Some polarisation reaches 1 per μm at 5.24 eV, and at 5.40 eV all of them do, a spread of 0.17 eV. By axis, it is first reached at 5.24 eV across c and 5.40 eV along c.", "Up to 12 eV, the mean ε₂, smoothed by 0.1 eV, has peaks of 4.5 at 8.0 eV and 4.3 at 10.4 eV.", "Spin–orbit coupling, which is left out, narrows the least direct gap by 0.34 eV, and may move the onsets by as much."]}, "run_times": {"this_property": ["HSE06 single point with band energies (10 atoms, 25 k-points, bands at 4 k-points): 12 s on 16 vCPUs (AMD EPYC).", "r²SCAN+rVV10 single point with independent-particle optics (10 atoms, 49 k-points, 108 bands, k·p interpolation between the k-points): 46 s on 4 vCPUs (Intel Xeon).", "r²SCAN+rVV10 single point with independent-particle optics (10 atoms, 49 k-points, 1 k-point for the optics, 34 empty bands): 23 s on 4 vCPUs (AMD EPYC).", "Together these used 7.8 vCPU-minutes."]}}